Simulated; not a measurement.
{"formula": "Mn8Ru", "space_group": "I4/mmm", "property": "magnetic ground state among collinear orders", "method": {"name": "r²SCAN", "program": "dft", "known_error": "On metals of V to Ni other than oxides and halides in our tests, it told rightly whether a magnet has a net moment or is an antiferromagnet in 82 of 96, made strong magnets' net moments 14% too large on average, and gave moments to 13 of 22 that have no magnetic order. Its competing phases and elements may have used any of our builds. Put on one zero, their energies agreed within 0.13 meV per atom in nine of ten, but about one magnetic run in fifty ended in another state."}, "notes": ["The moments are spins alone, and a site's is that within a sphere whose radius is about 0.4 of its atom's shortest bond.", "A label such as Mn1 counts that element's sites, in the structure's order.", "The polarisation is averaged over about 0.1 eV.", "Moments that are too large can reverse the polarisation's sign, as they do in iron.", "In our tests r²SCAN made most magnetic metals' net moments too large, a few by over half. A weak moment can be several times too large, and even a large one may not be real.", "r²SCAN's large moments on Mn made several metals' volumes over 5% too large in our tests."], "caution": "Some of these results are doubtful; see the notes after them.", "structure": {"cell": {"a": 8.001, "c": 3.906}, "sites": [["Mn", "8h", 0.3348, 0.3348, 0], ["Mn", "8i", 0.33, 0, 0], ["Ru", "2a", 0, 0, 0]], "relaxed_in": "r²SCAN", "starting_structure": "a calculated one from the Alexandria database"}, "values": {"magnetic_order": "ferrimagnetic", "kind_of_order_is_decided_in_this_method": true, "net_moment_μB_per_formula_unit": 0.1, "magnetisation_T": 0.009, "site_moments_μB": {"Mn1": -3.55, "Mn2": 3.58, "Ru": -0.06}, "spin_polarisation_at_fermi_level_percent": 64, "list_of_orders": [{"order": "the ground state's order (spins opposed in none of the Mn1–Mn1 pairs at 2.64 Å, all of the Mn1–Mn2 pairs at 2.68 Å, all at 2.70 Å and none of the Mn2–Mn2 pairs at 2.72 Å)", "energy_meV_per_magnetic_atom": -369}, {"order": "spins opposed in none of the Mn1–Mn1 pairs at 2.64 Å, half of the Mn1–Mn2 pairs at 2.68 Å, all at 2.70 Å and all of the Mn2–Mn2 pairs at 2.72 Å", "energy_meV_per_magnetic_atom": -354}, {"order": "spins opposed in all of the Mn1–Mn1 pairs at 2.64 Å, half of the Mn1–Mn2 pairs at 2.68 Å, half at 2.70 Å and all of the Mn2–Mn2 pairs at 2.72 Å", "energy_meV_per_magnetic_atom": -345}, {"order": "parallel spins", "energy_meV_per_magnetic_atom": 0}]}, "ground_state": {"method": "r²SCAN", "program": "dft", "energy_above_hull_meV_per_atom": 7}, "notes_on_the_results": {"notes": ["By their coarse meshes of k-points, the list's energies can be several meV off.", "Its opposed Mn moments are equal, as in an antiferromagnet, and it counts as ferrimagnetic only because no symmetry relates their sites. Spins are parallel out to 2.64 Å, and opposed in all of the Mn1–Mn2 pairs at 2.68 Å and in all at 2.70 Å.", "This is the lowest state found from 45 collinear starts. The list's distances and energies, per Mn, are from rougher runs with fewer k-points, on one structure close to the final one. With the two compared states relaxed and with the full k-points, this state lies 319 meV per Mn below parallel spins. The list leaves out further states, from −345 up."]}}